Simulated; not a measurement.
{"formula": "Rb2Y2US6", "space_group": "C2/m", "property": "refractive index and optical absorption", "method": {"name": "r²SCAN+rVV10 by independent particles, moved to HSE06's gap, without excitons, local fields, phonons or spin–orbit coupling", "program": "dft", "known_error": "We have no test on magnets, and in our tests on 54 other crystals with direct gaps over 1.2 eV, it missed the refractive index measured below the gap by 3% on average."}, "notes": ["Spin–orbit coupling, which is left out, splits a partly filled f shell, and may change the gap and this spectrum markedly.", "The onsets share the error of HSE06's gap. We have no test on such magnets, and in our tests on four magnetic dioxides of actinides HSE06 missed the measured gap by 0.3 eV on average.", "The remaining notes are on the crystal's structure and ground state.", "A partly filled 5f shell has several states in r²SCAN, and a calculation can end in one that is up to 0.1 eV per atom above the lowest, with another gap and another ranking of the magnetic orders.", "The ground state's moments on uranium are the spins alone, without the orbital moments that spin–orbit coupling brings. The real moments on uranium, and their order, may be quite different, or they may vanish.", "r²SCAN puts the filled 5f levels of uranium too high and the empty ones too low, so the real gap may be much wider than r²SCAN's.", "With spin–orbit coupling a gap in r²SCAN+rVV10 is usually too narrow, so it needn't be nearer the real one than the gap without.", "r²SCAN+rVV10 can choose the wrong magnetic order, or give one to a crystal that really has none."], "caution": "Some of these results are doubtful; see the notes after them.", "values": {"refractive_index_at_long_wavelengths": 2.03, "electronic_permittivity": 4.14, "refractive_index_at_589_nm": 2.1, "refractive_index_at_589_nm_by_polarisation": {"perpendicular to the ab plane": 1.99, "at 5° from a": 2.15, "at 5° from b": 2.16}, "birefringence_at_long_wavelengths": 0.136, "birefringence_at_589_nm": 0.164, "abbe_number": 20, "onset_of_direct_absorption_at_1_per_μm_eV": 2.88, "onset_above_band_gap_eV": 0.04, "onset_of_direct_absorption_at_10_per_μm_eV": 4.61, "direct_absorption_at_589_nm_per_μm": 0, "efficiency_of_an_ideal_solar_cell_0.5_μm_thick_by_direct_absorption_percent": 3.0}, "structure": {"cell": {"a": 6.949, "b": 12.067, "c": 8.085, "beta": 106.91}, "sites": [["Rb", "4g", 0, 0.1683, 0], ["Y", "4h", 0, 0.3335, 0.5], ["U", "2c", 0, 0, 0.5], ["S", "4i", 0.265, 0, 0.3114], ["S", "8j", 0.228, 0.166, 0.689]], "relaxed_in": "r²SCAN+rVV10", "starting_structure": "a calculated one from the Alexandria database"}, "ground_state": {"method": "r²SCAN+rVV10", "program": "dft", "energy_above_hull_meV_per_atom": 7, "magnetic_order": "antiferromagnetic"}, "notes_on_the_results": {"notes": ["Every transition is moved up by 1.86 eV, which makes the least direct gap 2.85 eV, as in HSE06. That is also its band gap.", "The transition across r²SCAN+rVV10's least direct gap is forbidden or nearly so: its Kane energy 2|p|²/m is under 0.01 eV. The first transition at that point whose mean Kane energy is 1 eV or more lies 2.53 eV higher.", "Some polarisation reaches 1 per μm at 2.85 eV, but from 3.30 to 3.51 eV none does, and only at 3.57 eV do they all. The first polarisation lies at 8° from a and the last at 23° from c, 83° apart. In between, the strongest absorption falls back to 0.02 per μm, at 3.46 eV.", "Up to 10 eV, the mean ε₂, smoothed by 0.1 eV, has peaks of 0.67 at 3.7 eV, 5.2 at 5.7 eV and 6.6 at 8.9 eV.", "Sunlight (AM1.5G) offers 2.8 mA/cm² above the band gap of 2.85 eV, of which a film 500 nm thick on a mirror, with no reflection at its front, absorbs 1.3. With only the radiative loss of a perfect absorber with that gap, a film's efficiency would be 3.0%. That is as uncertain as the absorption near the edge.", "The shift exceeds the gap that it corrects, so the strength of the absorption near the edge is uncertain. Where that absorption is strong, the index is uncertain too, even at long wavelengths. In a magnet one shift for all transitions is crude, and those within an ion's own shell, which colour many such crystals, are missing. Its magnetic order, with its orbitals, has less symmetry than the given structure, and so adds to any difference between polarisations. Domains, or warmth, would average that part out. With uranium, spin–orbit coupling could lower the edge by anything from almost nothing to about 1.2 eV, and no value from this spectrum is corrected for that. If p, d or f levels of uranium form a band edge, spin–orbit coupling mixes them, which can brighten a weak or forbidden transition, though not one that parity forbids, and can shrink the spread between polarisations. r²SCAN+rVV10 misplaces the f levels of uranium, so the transitions from or to them are unreliable.", "A weaker band lies below the main absorption, and the onset at 1 per μm may be either's.", "The remaining notes are on the crystal's structure and ground state.", "In its magnetic order, a distortion strains the crystal by up to 0.3%, which is averaged out in the structure that is given."]}, "run_times": {"this_property": ["HSE06 single point with band energies, 2 runs (22 atoms, 18 k-points, bands at 6 k-points, spin-polarised): 23 to 56 min each on 32 vCPUs (Intel Xeon).", "PBEsol+U single point, with its SCF unconverged (22 atoms, 6 k-points, spin-polarised): 2.2 min on 4 vCPUs (Intel Xeon).", "PBEsol+U single point, 2 runs (22 atoms, 6 k-points, spin-polarised): 38 s to 9.1 min each on 4 vCPUs (Intel Xeon).", "PBEsol+U search for the lowest filling of the orbitals (22 atoms, 6 k-points, spin-polarised, light settings): 9.4 min on 4 vCPUs (Intel Xeon).", "r²SCAN+rVV10 single point with independent-particle optics, with its SCF unconverged, 2 runs (22 atoms, 72 k-points, spin-polarised): 4.5 min (1 k-point for the optics, 79 empty bands) and 6.2 min (158 empty bands) on 16 vCPUs (AMD EPYC).", "r²SCAN+rVV10 single point with independent-particle optics, 2 runs (22 atoms, 72 k-points, spin-polarised): 13 min (1 k-point for the optics, 79 empty bands) and 24 min (158 empty bands, k·p interpolation between the k-points) on 32 vCPUs.", "Together these used 66 vCPU-hours."]}}